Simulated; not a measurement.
{"formula": "CsEuO2", "space_group": "P6_3/mmc", "property": "effective masses", "method": {"name": "r²SCAN without spin–orbit coupling or phonons, as the bare bands' conductivity masses, averaged over each edge's carriers at 300 K", "program": "The DFT code and BoltzTraP2 26.3.1"}, "notes": ["A carrier's mass is the harmonic mean over directions.", "The distance to the next band is the least at one k-point, among the states within 0.1 eV of the edge.", "A density-of-states mass is that of one band with both spins which would hold as many carriers.", "Spin–orbit coupling on its heavy atoms can change the masses markedly.", "The moments are held in their order, which a real crystal may have lost at 300 K. Another order, even of nearly the same energy, can halve or double a heavy mass.", "Values are capped at 50 mₑ. A heavier mass is only rough, and the interpolation's noise can make it far too light.", "The remaining notes are on the crystal's structure and ground state.", "r²SCAN puts Eu's filled 4f levels too high, which narrows the gap of a compound of divalent Eu or closes it, and its volume can be 5% too small. It also binds trivalent Eu too weakly, by about 0.6 eV for each Eu atom beyond its usual error, in our test against measurement.", "Beside the open 4f shell of trivalent Ce, Eu or Yb, the gap in r²SCAN usually opens at the 4f levels, and was 4 to 8 times too narrow in our tests on five oxides.", "r²SCAN can choose the wrong magnetic order, or give one to a crystal that really has none."], "caution": "Some of these results are doubtful; see the notes after them.", "structure": {"cell": {"a": 3.626, "c": 13.587}, "sites": [["Cs", "2c", "1/3", "2/3", 0.25], ["Eu", "2a", 0, 0, 0], ["O", "4f", "1/3", "2/3", 0.5831]], "relaxed_in": "r²SCAN", "starting_structure": "a calculated one, made by putting other elements into a structure from the Materials Project or the Crystallography Open Database and relaxing it with the learned potential PET-OMat"}, "values": {"electron_mass_mₑ": 4.4, "electron_masses_by_direction_mₑ": {"in the ab plane": 4.1, "along c": 5.1}, "electron_density_of_states_mass_mₑ": 3.7, "effective_density_of_conduction_states_at_300_K_per_cm3": 1.8e+20, "conduction_bottom_at": "K", "distance_to_the_next_conduction_band_of_its_spin_eV": 0.0, "distance_to_the_conduction_bottom_of_the_other_spin_eV": 2.19, "hole_mass_mₑ": 2.4, "hole_masses_by_direction_mₑ": {"in the ab plane": 1.6, "along c": "over 50"}, "hole_density_of_states_mass_mₑ": 4.6, "effective_density_of_valence_states_at_300_K_per_cm3": 2.5e+20, "valence_top_at": "Γ", "distance_to_the_next_valence_band_of_its_spin_eV": 0.0, "distance_to_the_valence_top_of_the_other_spin_eV": 1.3}, "ground_state": {"method": "r²SCAN", "program": "dft", "energy_above_hull_meV_per_atom": 0, "magnetic_order": "ferromagnetic", "kind_of_order_is_decided_in_this_method": false}, "notes_on_the_results": {"notes": ["Holes, whose edge lies at Γ: 1.64 mₑ in the ab plane and 280 along c, with a harmonic mean of 2.45. Their density-of-states mass, that of one band with both spins which would hold as many carriers as all their valleys do, is 4.60 mₑ. Four bands of one spin meet at the edge, to within 5 meV. The other spin's edge lies about 1.30 eV lower.", "The gap of these bands, 0.23 eV, is well under HSE06's, 3.11, so their edges may be other states than the real ones, or have other shapes.", "The remaining notes are on the crystal's structure and ground state.", "Its Eu has a moment of about 6 μB, which marks it as trivalent, or nearly so. The real trivalent ion has no moment in its ground state, since its orbital moment, which is left out here, cancels its spin. r²SCAN also puts its one empty majority-spin 4f level at or just above the Fermi level, which closes any real gap or makes it far too narrow.", "The magnetic order is undecided, since the lowest states are too close to rank with confidence."], "on_the_method": {"known_error": "We have no test on magnets or on bands as narrow as its electrons', whose masses depend strongly on the functional, and whose real carriers often hop as small polarons."}}, "run_times": {"this_property": ["r²SCAN single point with band energies, 3 runs (8 atoms, 400 k-points, spin-polarised): from 23 s (bands at 38 k-points) to 34 s (bands at 48 k-points) on 4 vCPUs (Intel Xeon), summing to 88 s.", "r²SCAN single point with band energies, 3 runs (8 atoms, 400 k-points, spin-polarised): from 10 s (bands at 114 k-points) to 15 s (bands at 320 k-points) on 16 vCPUs (AMD EPYC), summing to 38 s.", "BoltzTraP2, band interpolation and Boltzmann transport (8 atoms, 6 bands, 160 irreducible k-points): 6 s on 4 vCPUs (AMD EPYC).", "Together these used 16 vCPU-minutes."]}}